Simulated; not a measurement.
{"formula": "CuFeBr4", "space_group": "I-4", "property": "electric field gradients and quadrupole couplings", "method": {"name": "r²SCAN+U+rVV10 (U = 2.5 eV on Fe)", "program": "dft", "known_error": "In our tests on 74 crystals, none a known magnet or with a U, 83 quadrupole couplings lay typically 10% from the measured ones, but small ones can be far off, and in four salts with nearly degenerate d orbitals Fe's Mössbauer splittings were mostly 1.6 to 3 times too large."}, "notes": ["The gradients are for atoms at rest. Vzz is the tensor's principal value of largest size. A coupling is the size of eQVzz/h, for the isotope's tabulated quadrupole moment Q (Stone, IAEA, INDC(NDS)-0833, 2021).", "The gradients are those of the magnetic state, whose order, uneven filling of the orbitals or slight distortion can give a site a gradient or an asymmetry that the structure's symmetry forbids. Where it makes a site's atoms differ, the largest is given. An NQR line leaves out the hyperfine field of that order, which would split it.", "The remaining notes are on the crystal's structure and ground state.", "r²SCAN binds monovalent Cu in halides too weakly against divalent Cu and the metal, by 0.3 to 0.5 eV for each Cu atom in our tests against measurement. So it makes the real CuCl, CuBr and CuI unstable, and halides with less Cu too stable.", "In our tests on five chlorides and bromides, the gap in r²SCAN with a U was up to 1.5 eV too narrow.", "r²SCAN+U+rVV10 can choose the wrong magnetic order, or give one to a crystal that really has none."], "caution": "Some of these results are doubtful; see the notes after them.", "structure": {"cell": {"a": 5.586, "c": 10.676}, "sites": [["Cu", "2a", 0, 0, 0], ["Fe", "2c", 0, 0.5, 0.25], ["Br", "8g", 0.253, 0.2563, 0.1251]], "relaxed_in": "r²SCAN+U+rVV10 (U = 2.5 eV on Fe)", "starting_structure": "a calculated one from the Open Quantum Materials Database"}, "values": {"sites": {"Cu": {"Vzz_1e21_V_per_m2": -1.15, "asymmetry": 0.0, "Vzz_axis": "along c", "isotope": "63Cu", "quadrupole_coupling_size_MHz": 6.13, "highest_NQR_line_MHz": 3.06}, "Fe": {"Vzz_1e21_V_per_m2": 1.39, "asymmetry": 0.0}, "Br": {"Vzz_1e21_V_per_m2": -19.9, "asymmetry": 0.95, "isotope": "79Br", "quadrupole_coupling_size_MHz": 148, "highest_NQR_line_MHz": 84.5}}}, "ground_state": {"method": "r²SCAN+U+rVV10", "program": "dft", "energy_above_hull_meV_per_atom": 70, "magnetic_order": "antiferromagnetic"}, "notes_on_the_results": {"notes": ["By Löwdin's projections, Cu's d orbitals hold 9.80 electrons, and dxy + dx²−y² − (dxz + dyz)/2 − dz² is −0.03, with z along the axis of Vzz. These counts move charge from anions to cations, so they compare only between sites with like neighbours, and to about 0.03 electron. A positive imbalance makes Vzz more positive, but uneven p orbitals, which aren't counted, often outweigh it.", "Where the asymmetry is near 1, Vzz's sign and axis say little."]}, "run_times": {"this_property": ["r²SCAN+U+rVV10 single point with electric field gradients (12 atoms, 128 k-points, spin-polarised): 62 s on 16 vCPUs (Intel Xeon).", "r²SCAN+U+rVV10 single point (12 atoms, 128 k-points, spin-polarised): 30 s on 16 vCPUs (Intel Xeon).", "Together these used 25 vCPU-minutes."]}}